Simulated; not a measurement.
{"formula": "Ir2ZrSn", "space_group": "P6_3/mmc", "property": "Mössbauer parameters", "of": {"nucleus": "119Sn"}, "method": {"name": "r²SCAN", "program": "dft", "known_error": "In our tests its isomer shifts missed 27 measured ones by 0.12 mm/s on average, and its splittings were typically a quarter off, and too large for tin(II)."}, "notes": ["The parameters are for atoms at rest. Velocities are for the γ ray of 23.87 keV. The splitting has the sign of eQVzz, for the excited level's tabulated quadrupole moment Q of −132 mb (Stone, IAEA, INDC(NDS)-0833, 2021).", "The isomer shift is against CaSnO₃ or SnO₂, from the density at the nucleus by a straight line that is fitted to the measured shifts of 27 sites. How well it ranks similar crystals hasn't been tested.", "Spin–orbit coupling is left out, which can move the gradients at and beside Ir and Sn. In our tests it moved some heavy elements' by next to nothing, and Bi's in Bi₂Se₃ by over half."], "values": {"sites": {"Sn": {"isomer_shift_mm_per_s": 1.37, "quadrupole_splitting_mm_per_s": -1.13, "Vzz_1e21_V_per_m2": 13.6, "asymmetry": 0, "Vzz_axis": "along c"}}}, "structure": {"cell": {"a": 4.391, "c": 8.732}, "sites": [["Zr", "2c", "1/3", "2/3", 0.25], ["Ir", "4f", "1/3", "2/3", 0.5971], ["Sn", "2a", 0, 0, 0]], "relaxed_in": "r²SCAN", "starting_structure": "a guess, made by putting other elements into a known structure and scaling its cell"}, "ground_state": {"method": "r²SCAN", "program": "dft", "energy_above_hull_meV_per_atom": 86, "magnetic_order": "none"}, "notes_on_the_results": {"notes": ["By Löwdin's projections, Sn's valence shell holds 1.36 s and 2.87 p electrons, of which the p orbital along the axis of Vzz holds 0.91 electrons, and the two across it 0.98 each on average. These counts move charge from anions to cations, so they compare only between sites with like neighbours, and to about 0.03 electron. In our tests an imbalance of under 0.2 electron followed the gradient poorly. In a few test crystals an s electron was worth about +3.6 mm/s of shift, and a p electron −0.4."]}, "run_times": {"this_property": ["r²SCAN single point with electric field gradients (8 atoms, 3,610 k-points): 11 s on 16 vCPUs (AMD EPYC).", "r²SCAN single point with electric field gradients (8 atoms, 1,800 k-points): 25 s on 4 vCPUs (AMD EPYC).", "r²SCAN single point (8 atoms, 726 k-points): 19 s on 4 vCPUs (AMD EPYC).", "Together these used 5.9 vCPU-minutes."]}}